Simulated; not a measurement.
{"formula": "Ta5Co4P4", "space_group": "I4/m", "property": "relaxed structure and formation energy", "method": {"name": "r²SCAN", "program": "dft", "known_error": "On magnetic metals in our tests, it missed measured formation enthalpies by 0.08 eV per atom and volumes by 2% on average. Its competing phases and elements may have used any of our builds. Put on one zero, their energies agreed within 0.13 meV per atom in nine of ten, but about one magnetic run in fifty ended in another state."}, "notes": ["A learned potential took the relaxation's first steps, and DFT finished it. No distortion of lower symmetry was looked for, except any that an order of spins or orbitals brings, so the crystal may be unstable against one.", "The values with spin–orbit coupling rest on a further run, with no atom moved and the spins started along c. All the others leave it out.", "The hull is built from a list of measured and predicted phases of these elements, in the same method. Most of those were relaxed by a learned potential and then loosely by DFT, which in a few left the potential's cell as it was.", "In our tests the cohesive energies of 22 transition metals missed by 0.4 eV per atom on average, and a compound carries its elements' errors in proportion.", "The states at the Fermi level are averaged over about 0.1 eV.", "A label such as Ta1 counts that element's sites, in the structure's order.", "The formation energy is relative to bcc Ta, ferromagnetic fcc Co (lower in r²SCAN than its usual form) and black P (measured enthalpies usually start from red P or else from white P, which lies higher).", "Our list of phases has no other structure of this formula, so none was compared.", "r²SCAN puts the magnetic metals Cr, Fe and Co too low in energy beside many of their compounds, so one that has been made can seem unstable, most of all where that element is among its competing phases. In our tests, the formation energies of CoSb, Co₂P, Zr₂Co, HfCo₂, FeGe, FeSi and Cr₃Si lay about 0.1 to 0.2 eV per atom above measured ones, but those of Pt's alloys with Cr or Fe (CrPt₃, FePt, FePt₃ and Fe₃Pt) lay about as far below.", "r²SCAN can give a metal moments that are too large, or that the real one lacks, and can choose the wrong order."], "values": {"formation_energy_eV_per_atom": -0.748, "energy_above_hull_meV_per_atom": 18, "cohesive_energy_eV_per_atom": 6.3, "band_gap_eV": 0.0, "states_at_fermi_level_per_eV_per_atom": 0.53, "unenhanced_sommerfeld_coefficient_mJ_per_K2_per_mol_of_atoms": 1.26, "density_g_per_cm3": 12.37, "volume_Å3_per_atom": 13.06, "magnetic_order": "antiferromagnetic", "kind_of_order_is_decided_in_this_method": true, "net_moment_μB_per_formula_unit": 0.0, "formation_energy_with_spin_orbit_eV_per_atom": -0.748, "band_gap_with_spin_orbit_eV": 0.0, "states_at_fermi_level_with_spin_orbit_per_eV_per_atom": 0.53, "dimensions_of_bonding": 3, "is_polar": false, "nearest_neighbours_Å": {"Co–P": 2.17, "Ta–P": 2.58}, "neighbours": {"Ta1": "4 P at 2.63 Å and 10 Ta (8 at 2.91 and 2 at 3.50 Å)", "Ta2": "5 P (2 at 2.58, 2 at 2.61 and 1 at 2.67 Å), 4 Co (1 at 2.78, 2 at 2.81 and 1 at 2.83 Å) and 8 Ta at 2.91 to 3.50 Å", "Co": "3 P (2 at 2.17 and 1 at 2.25 Å), 5 Co (4 at 2.59 and 1 at 2.70 Å) and 4 Ta (1 at 2.78, 2 at 2.81 and 1 at 2.83 Å)", "P": "3 Co (2 at 2.17 and 1 at 2.25 Å) and 6 Ta at 2.58 to 2.67 Å"}, "lowest_mixture_of_other_formulas": [{"formula": "TaCoP", "space_group": "Pnma", "share_of_atoms": 0.846, "formation_energy_eV_per_atom": -0.799, "structure_is_from": "the Materials Project"}, {"formula": "Ta4CoP", "space_group": "I422", "share_of_atoms": 0.154, "formation_energy_eV_per_atom": -0.586, "structure_is_by_analogy": true}], "energy_above_that_mixture_meV_per_atom": 18}, "structure": {"cell": {"a": 9.855, "c": 3.496}, "sites": [["Ta", "2a", 0, 0, 0], ["Ta", "8h", 0.3035, 0.3686, 0], ["Co", "8h", 0.1106, 0.5811, 0], ["P", "8h", 0.0543, 0.2616, 0]], "relaxed_in": "r²SCAN", "before_relaxation": {"source": "a guess, made by putting other elements into another crystal's structure, and relaxing or resizing it with learned potentials", "space_group": "I4/m", "cell": {"a": 9.848, "c": 3.492}, "sites": [["Ta", "2a", 0, 0, 0], ["Ta", "8h", 0.303, 0.3685, 0], ["Co", "8h", 0.1097, 0.5824, 0], ["P", "8h", 0.0546, 0.2619, 0]]}}, "notes_on_the_results": {"notes": ["Through its 4 P, Ta1 shares edges with 8 Ta, and corners with 4 Ta (Ta–P–Ta 125°) and 12 Co. Through its 5 P, Ta2 shares edges with 8 Ta and 4 Co, and corners with 9 Ta (Ta–P–Ta 125 to 138°) and 7 Co. Through its 3 P, Co shares edges with 4 Ta, and corners with 10 Ta and 6 Co (Co–P–Co 72 to 107°).", "The relaxed crystal is itself among the listed phases, one built by analogy with a form of Ta₅Ni₄P₄."]}, "run_times": {"relaxation_and_ground_state": ["The learned potential PET-OMat, first guess at the structure, which DFT may not use (13 atoms): 18 s on 4 vCPUs (AMD EPYC).", "r²SCAN single point, 2 runs (13 atoms): 13 s (324 k-points, light settings) and 17 s (81 k-points, spin-polarised) on 4 vCPUs (AMD EPYC).", "r²SCAN single point, 14 runs: from 9 s (13 atoms, 324 k-points, spin-polarised, light settings) to 2.6 min (26 atoms, 160 k-points, spin-polarised, light settings) on 16 vCPUs (AMD EPYC), summing to 11 min.", "r²SCAN relaxation, 5 runs: from 15 s (13 atoms, 324 k-points, 6 steps) to 78 s (26 atoms, 144 k-points, spin-polarised, 7 steps) on 16 vCPUs (AMD EPYC), summing to 4.0 min.", "r²SCAN single point (26 atoms, 162 k-points, spin-polarised, light settings): 43 s on 16 vCPUs (AMD EPYC).", "r²SCAN single point with band energies (26 atoms, 324 k-points, bands at 111 k-points, spin-polarised): 75 s on 16 vCPUs (AMD EPYC).", "r²SCAN single point with density of states (26 atoms, 81 k-points, 648-point k-mesh for the density of states, spin-polarised): 36 s on 16 vCPUs (AMD EPYC).", "r²SCAN+SOC single point with density of states (26 atoms, 81 k-points, 648-point k-mesh for the density of states): 2.3 min on 16 vCPUs (AMD EPYC).", "Together these used 5.4 vCPU-hours."]}}